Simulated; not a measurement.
{"formula": "Hf4V2Al3C3", "space_group": "C2/c", "property": "magnetic ground state among collinear orders", "method": {"name": "r²SCAN", "program": "dft", "known_error": "On metals of V to Ni other than oxides and halides in our tests, it told rightly whether a magnet has a net moment or is an antiferromagnet in 82 of 96, made strong magnets' net moments 14% too large on average, and gave moments to 13 of 22 that have no magnetic order. Its competing phases and elements may have used any of our builds. Put on one zero, their energies agreed within 0.13 meV per atom in nine of ten, but about one magnetic run in fifty ended in another state."}, "notes": ["The moments are spins alone, and a site's is that within a sphere whose radius is about 0.4 of its atom's shortest bond.", "The values leave out spin–orbit coupling.", "Plain r²SCAN's moments in the antiferromagnetic metals that we tested were about right where the measured ones are large, but 1 to 2 μB too high where those are about 2 μB or less. Plain r²SCAN also gives moments, small or large, to many metals that have no magnetic order."], "caution": "Some of these results are doubtful; see the notes after them.", "values": {"magnetic_order": "antiferromagnetic", "kind_of_order_is_decided_in_this_method": false, "net_moment_μB_per_formula_unit": 0.0, "site_moments_μB": {"V": [0.11, -0.11]}, "list_of_orders": [{"order": "the ground state's order (spins opposed in all of the V–V pairs at 4.76 Å)", "energy_meV_per_magnetic_atom": -1.3}, {"order": "no moments", "energy_meV_per_magnetic_atom": 0}]}, "structure": {"cell": {"a": 9.435, "b": 5.454, "c": 14.121, "beta": 102.91}, "sites": [["Hf", "8f", 0.115, 0.0802, 0.0933], ["Hf", "8f", 0.2169, 0.0846, 0.4066], ["V", "8f", 0.0589, 0.4156, 0.9231], ["Al", "4e", 0, 0.871, 0.25], ["Al", "8f", 0.1445, 0.4387, 0.2489], ["C", "4c", 0.25, 0.25, 0], ["C", "8f", 0.0799, 0.26, 0.5001]], "relaxed_in": "r²SCAN", "starting_structure": "a calculated one from the Open Quantum Materials Database"}, "ground_state": {"method": "r²SCAN", "program": "dft", "energy_above_hull_meV_per_atom": 80}, "notes_on_the_results": {"notes": ["By their coarse meshes of k-points, the list's energies can be several meV off.", "The magnetic order is undecided, since the lowest states are too close to rank with confidence. The values are for one of them. Spins are parallel out to 4.18 Å, and opposed in all of the V–V pairs at 4.76 Å and in none at 5.25 Å. The spins form (001) layers 2.1 to 4.8 Å apart, two up and two down. Only some starts reach its moments, and DFT often gives such a metal moments that the real one lacks, so this one's may not be real.", "This is the lowest state found from 12 collinear starts. The list's distances and energies, per V, are from rougher runs with fewer k-points, on the structure relaxed from parallel spins. With the full k-points, and relaxed only where that promised a gain, this state lies 0.5 meV per V below the state without moments. Relaxing this order promised next to no gain, so its structure is the one to which the parallel start relaxed."]}}